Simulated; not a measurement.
{"formula": "Cs2HfCl4F2", "space_group": "C2/m", "property": "orbital make-up of the electronic states", "method": {"name": "r²SCAN+rVV10, with Löwdin's projections of the states", "program": "our DFT code", "known_error": "In our tests on 61 crystals, our DFT code and VASP agreed within 0.05 eV on a centre and 1 point on a share nine times in ten, but another choice of orbitals often changes a share by 10 to 60% of itself, and typically moves a centre by 0.1 eV, or by 0.3 for an early metal's d and 0.7 for a metal's p."}, "notes": ["Our DFT code projects the states on free atoms' orbitals, made orthogonal by Löwdin's method, and our own script averages over energy, so counts and shares are approximate.", "A shell's centre is the mean energy of the middle 80% of its filled states, over all its element's atoms, and its marks are the means around their 10% and 90% points. Its count includes its share of the bonds, so a formally empty shell has one too.", "What a shell has below the lowest energy that is counted, as in the 2s bands of N, O and F, is left out, so its count can be short.", "Energies are from the valence-band top, and states are counted down to −12 eV, or −17 for Cs 5p. A shell may have gaps between its marks, so its centre is a mean and needn't be a level. Weight in a distant band can pull a mark far out, and the centre too.", "The shares of the highest filled and the lowest empty state are means over any states that are degenerate with them. Those within 0.3 eV can differ, since a flatter band nearby can outweigh that state.", "The rest of the states lies in shells that aren't named, such as most elements' outer s, or in no orbital, as between the atoms. Most metals' empty p shells aren't projected on, so their neighbours' counts and shares take in part of that weight.", "The empty d shell of Cs isn't projected on, so the other atoms' shares take in part of that weight.", "These states are calculated without spin–orbit coupling, which would split Cs 5p and Hf 5d.", "The remaining notes are on the crystal's structure and ground state.", "The gap of a halide in r²SCAN+rVV10 is typically 25 to 35% too narrow, by our tests."], "structure": {"cell": {"a": 9.927, "b": 10.224, "c": 7.145, "beta": 134.58}, "sites": [["Cs", "4g", 0, 0.2167, 0], ["Hf", "2c", 0, 0, 0.5], ["Cl", "4h", 0, 0.2419, 0.5], ["Cl", "4i", 0.2854, 0, 0.9773], ["F", "4i", 0.1519, 0, 0.4164]], "relaxed_in": "r²SCAN+rVV10", "starting_structure": "a calculated one, made by putting other elements into a structure from the Materials Project or the Crystallography Open Database and relaxing it with the learned potential PET-OMat"}, "values": {"filled_shells": {"Cs 5p": {"electrons_per_atom": 6.0, "centre_eV": -5.67, "lower_mark_eV": -5.8, "upper_mark_eV": -5.0}, "Hf 5d": {"electrons_per_atom": 1.8, "centre_eV": -2.64, "lower_mark_eV": -4.1, "upper_mark_eV": -1.5}, "Cl 3p": {"electrons_per_atom": 5.5, "centre_eV": -1.12, "lower_mark_eV": -2.5, "upper_mark_eV": -0.4}, "F 2p": {"electrons_per_atom": 5.6, "centre_eV": -2.91, "lower_mark_eV": -4.1, "upper_mark_eV": -1.9}}, "shares_within_0.3_eV_of_the_valence_band_top_percent": {"Cl 3p": 99, "the rest": 1}, "shares_within_0.3_eV_of_the_conduction_band_bottom_percent": {"Hf 5d": 76, "Cl 3p": 16, "the rest": 8}, "shares_of_the_highest_filled_state_percent": {"Cl 3p": 100}, "shares_of_the_lowest_empty_state_percent": {"Hf 5d": 76, "Cl 3p": 12, "the rest": 12}}, "ground_state": {"method": "r²SCAN+rVV10", "program": "our DFT code", "energy_above_hull_meV_per_atom": 36, "magnetic_order": "none"}, "notes_on_the_results": {"notes": ["The highest energy at which Cs 5p holds most of the states is −5.50 eV, and the next band begins 1.35 eV above that."]}, "run_times": {"this_property": ["Our DFT code, r²SCAN+rVV10 single point with density of states (9 atoms, 5×5×5 k-mesh, 1,100-point k-mesh for the density of states): 28 s on 16 vCPUs (Intel Xeon)."]}}